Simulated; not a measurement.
{"material": "ScFe₂ on Ge(001)", "family": "metallic compounds on silicon and germanium", "design": {"semiconductor": "Ge", "face": "(001)", "contact": "ScFe2"}, "name": "ScFe₂ on Ge(001)", "semiconductor": "Ge", "semiconductor_face": "(001)", "contact": "ScFe2", "contact_structure": "relaxed from COD 1523284", "contact_space_group": "Fd-3m", "spin": "collinear, started from parallel moments", "terminating_element": null, "segregated_element": null, "method": "Periodic cells of alternating semiconductor and contact, each with two interfaces and its own orientation of the contact, which takes the strain. The learned potential PET-MAD chose each cell's endings and arrangement. Our DFT code then relaxed all but the semiconductor's middle in r²SCAN (PAW, 480 eV). A barrier joins r²SCAN's Fermi level to the bulk's HSE06 band edges through the electrostatic potential in that middle, with spin–orbit coupling in the valence edge. It and the interface energy are means of the cell's two interfaces. The interface energy is against the bulk semiconductor and the strained contact, whose strain energy is r²SCAN's, at the chemical potentials given, which are in the middle of any range that is left free, and against the pure element for any added atoms. What any stress in that crystal adds to their difference is taken out. The comparison with measurements doesn't test that strain energy. The interface energy with no reservoir has each cell at the potentials that favour it least, of those that the two crystals allow. A relaxation has settled once its forces are under 0.12 eV/Å and the next step promises under 0.03 eV, or once they are under 0.35 eV/Å and two steps have gained under 0.03 eV.", "check_against_measurements": {"summary": "This method failed its comparison with measurements on such contacts. Against published barriers of 12 compound contacts on Si and Ge, half of them sputtered nitrides and most with one reading, it was 0.30 eV off (root mean square). The difference between two contacts was 0.36 eV off, which is worse than the 0.26 eV of predicting none, and had the right sign in only 7 of 18 pairs that differ by 0.2 eV or more. Three of the nitrides, including the worst miss, had an amorphous layer at the interface, which the calculation lacks, but it fails without them too. SiGe and interface energies are unchecked. So these values are this method's, and aren't known to be a real contact's.", "properties": {}}, "known_limit": "In the comparison with measurements, six of the seven contacts on Ge whose electron barriers were calculated under 0.35 eV measure 0.49 to 0.60 eV. So a low calculated electron barrier on Ge, or a high one for holes, is probably not a real contact's.", "notes": ["every interface is clean and at 0 K; the search lets the outer 3 to 4 Å of each crystal mix, which for a reactive metal can take up most or all of the contact, as that may be only 11 Å thick", "the search is short and can miss the lowest arrangement, and the barriers have no image lowering or band bending", "the k-mesh is shifted to leave out the zone's centre, so states at a band's very edge aren't sampled; a negative barrier means that the Fermi level lies in the band, and its size is rough", "VASP supplied the band edges' small steps from the k-mesh to the true extrema, and the spin–orbit shift"], "caution": "Some of these results are doubtful; see the notes after them.", "electron_barrier_eV": 0.31, "hole_barrier_eV": 0.35, "hse06_band_gap_eV": 0.65, "interface_energy_J_per_m2": 0.1, "interface_energy_with_no_reservoir_J_per_m2": 0.2, "values_are": "means over the cells", "cells_without_a_result": 0, "barrier_standard_error_eV": 0.1, "barrier_standard_error_is": "from the 0.14 eV by which such a contact's cells usually scatter", "chemical_potentials_against_the_elements_eV": {"Ge": 0.0, "Sc": -0.27, "Fe": -0.13}, "cells": [{"contact_face": "(111)", "contact_strains_percent": [-3.2, -6.9], "area_angstrom2": 96.6, "formula": "Fe65Ge101Sc34", "electron_barrier_eV": 0.22, "hole_barrier_eV": 0.43, "interface_energy_J_per_m2": 0.09, "rough_electron_barriers_at_the_semiconductors_upper_and_lower_faces_from_the_field_in_its_middle_eV": [0.09, 0.35], "k_mesh": [4, 2, 1], "largest_force_eV_per_angstrom": 0.087, "relaxation_settled": true, "thickest_mixed_layer_angstrom": 2.7, "contact_atoms": 99, "contact_atoms_over_3.6_angstrom_from_the_semiconductors": 45, "structure_from_the_learned_potential": {"lattice_angstrom": [[-8.027, 0.0, 0.0], [-4.013, -12.04, 0.0], [-2.027, 0.768, 36.593]], "species": ["Fe", "Fe", "Fe", "Fe", "Fe", "Fe", "Fe", "Fe", "Fe", "Fe", "Fe", "Fe", "Fe", "Fe", "Fe", "Sc", "Sc", "Sc", "Sc", "Sc", "Ge", "Fe", "Ge", "Fe", "Ge", "Fe", "Fe", "Ge", "Ge", "Fe", "Ge", "Ge", "Ge", "Ge", "Ge", "Ge", "Ge", "Sc", "Sc", "Ge", "Ge", "Ge", "Ge", "Ge", "Ge", "Ge", "Ge", "Ge", "Ge", "Ge", "Ge", "Ge", "Ge", "Ge", "Ge", "Ge", "Ge", "Ge", "Ge", "Ge", "Ge", "Ge", "Ge", "Ge", "Ge", "Ge", "Ge", "Ge", "Ge", "Ge", "Ge", "Ge", "Ge", "Ge", "Ge", "Ge", "Ge", "Ge", "Ge", "Ge", "Ge", "Ge", "Ge", "Ge", "Ge", "Ge", "Ge", "Ge", "Ge", "Ge", "Ge", "Ge", "Ge", "Ge", "Ge", "Ge", "Ge", "Ge", "Ge", "Ge", "Ge", "Ge", "Ge", "Ge", "Ge", "Ge", "Ge", "Ge", "Ge", "Ge", "Ge", "Ge", "Ge", "Ge", "Ge", "Ge", "Ge", "Sc", "Sc", "Ge", "Ge", "Ge", "Ge", "Ge", "Ge", "Fe", "Ge", "Ge", "Fe", "Fe", "Ge", "Ge", "Ge", "Fe", "Fe", "Sc", "Sc", "Sc", "Sc", "Sc", "Fe", "Fe", "Fe", "Fe", "Fe", "Fe", "Fe", "Fe", "Fe", "Fe", "Fe", "Fe", "Fe", "Fe", "Fe", "Sc", "Sc", "Sc", "Sc", "Sc", "Fe", "Fe", "Fe", "Fe", "Fe", "Sc", "Sc", "Sc", "Sc", "Sc", "Fe", "Fe", "Fe", "Fe", "Fe", "Fe", "Fe", "Fe", "Fe", "Fe", "Fe", "Fe", "Fe", "Fe", "Fe", "Sc", "Sc", "Sc", "Sc", "Sc", "Fe", "Fe", "Fe", "Fe", "Fe", "Sc", "Sc", "Sc", "Sc", "Sc"], "cartesian_positions_angstrom": [[-4.751, -9.992, -14.525], [-6.72, -11.188, -14.499], [-8.697, -2.789, -14.472], [-8.702, -7.554, -14.428], [-4.616, -5.184, -14.436], [-6.648, -8.815, -14.464], [-2.68, -1.601, -14.467], [-4.755, -0.365, -14.445], [-6.602, -6.386, -14.425], [-10.688, -11.256, -14.455], [-6.667, -1.562, -14.446], [-2.608, -6.389, -14.377], [-2.608, -3.934, -14.39], [-6.595, -4.015, -14.356], [-10.682, -8.754, -14.319], [-0.738, -0.456, -12.909], [-8.767, -9.916, -12.81], [-4.634, -2.782, -12.768], [-8.526, -5.082, -12.693], [-4.525, -7.652, -12.606], [-3.406, -0.305, -12.439], [-6.081, -10.088, -12.424], [-7.285, -7.633, -12.401], [-5.861, -5.45, -12.406], [-3.566, -10.244, -12.478], [-9.778, -7.143, -12.292], [-1.968, -2.656, -12.346], [-7.367, -2.683, -12.368], [-3.301, -5.152, -12.285], [-5.989, -0.48, -12.031], [-10.452, -8.608, -10.707], [-9.349, -10.935, -10.321], [-6.883, -10.103, -10.245], [-2.886, -2.38, -10.247], [-6.543, -5.915, -10.167], [-5.389, -1.819, -10.05], [-9.227, -6.134, -10.062], [-8.209, -2.107, -9.804], [-4.178, -10.436, -9.786], [-2.113, -0.174, -8.797], [-6.098, -8.044, -8.785], [-6.069, -3.977, -8.687], [-2.056, -4.172, -8.661], [-9.962, -7.892, -8.392], [-5.913, -0.117, -8.3], [-4.085, -7.978, -7.208], [-8.062, -3.952, -7.17], [-0.098, 0.019, -7.139], [-4.059, -4.078, -7.182], [-7.917, -8.077, -7.091], [-3.864, -0.042, -6.997], [-8.017, -6.004, -5.718], [-8.046, -1.988, -5.69], [-4.048, -6.036, -5.691], [-3.996, -2.091, -5.679], [-7.996, -10.043, -5.646], [-4.022, -9.982, -5.72], [-6.02, -10.033, -4.257], [-6.02, -6.02, -4.257], [-10.033, -10.033, -4.257], [-2.007, -6.02, -4.257], [-2.007, -2.007, -4.257], [-6.02, -2.007, -4.257], [-6.02, -8.027, -2.838], [-6.02, -4.013, -2.838], [-10.033, -8.027, -2.838], [-2.007, -4.013, -2.838], [-2.007, 0.0, -2.838], [-6.02, 0.0, -2.838], [-4.013, -12.04, -1.419], [-4.013, -8.027, -1.419], [-8.027, -12.04, -1.419], [-8.027, -8.027, -1.419], [-8.027, -4.013, -1.419], [-4.013, -4.013, -1.419], [-4.013, -10.033, 0.0], [-4.013, -6.02, 0.0], [-8.027, -10.033, 0.0], [-8.027, -6.02, 0.0], [-8.027, -2.007, 0.0], [-4.013, -2.007, 0.0], [-6.02, -2.007, 1.419], [-10.033, -10.033, 1.419], [-2.007, -2.007, 1.419], [-6.02, -10.033, 1.419], [-6.02, -6.02, 1.419], [-2.007, -6.02, 1.419], [-6.02, 0.0, 2.838], [-10.033, -8.027, 2.838], [-2.007, 0.0, 2.838], [-6.02, -8.027, 2.838], [-6.02, -4.013, 2.838], [-2.007, -4.013, 2.838], [-4.013, -4.013, 4.257], [-8.027, -12.04, 4.257], [-8.027, -4.013, 4.257], [-4.013, -12.04, 4.257], [-4.013, -8.027, 4.257], [-8.027, -8.027, 4.257], [-4.013, -2.007, 5.631], [-8.032, -10.034, 5.726], [-8.029, -2.007, 5.636], [-4.004, -10.04, 5.717], [-4.016, -6.019, 5.726], [-8.018, -6.013, 5.715], [-2.01, -2.011, 7.006], [-6.018, -2.008, 7.011], [-6.023, -10.054, 7.169], [-2.008, -6.007, 7.171], [-6.006, -6.016, 7.202], [-10.019, -10.043, 7.207], [-2.021, -0.106, 8.539], [-2.025, -3.919, 8.541], [-5.973, -0.15, 8.611], [-5.978, -3.87, 8.608], [-9.858, -7.985, 8.699], [-5.843, -8.076, 8.698], [-7.836, -5.85, 9.518], [-3.832, -10.214, 9.526], [-3.96, -0.61, 10.033], [-3.966, -3.427, 10.037], [-8.1, -3.267, 10.05], [-8.094, -0.755, 10.051], [-3.791, -7.606, 10.264], [-7.802, -8.452, 10.268], [-4.018, -2.012, 11.924], [-6.613, -6.528, 12.031], [-10.631, -9.527, 12.035], [-4.041, -11.643, 12.084], [-8.042, -4.408, 12.089], [-6.529, -11.552, 12.115], [-2.507, -4.509, 12.125], [-6.6, -2.022, 12.211], [-4.085, -6.479, 12.186], [-8.102, -9.582, 12.189], [-5.326, -9.092, 12.437], [-9.334, -6.969, 12.438], [-1.325, -2.009, 12.568], [-9.275, -11.776, 12.574], [-5.249, -4.293, 12.59], [-3.317, -8.006, 14.056], [-7.334, -8.054, 14.056], [-3.286, -0.845, 14.17], [-3.282, -3.182, 14.177], [-11.361, -10.467, 14.178], [-7.343, -5.598, 14.181], [-5.315, -6.818, 14.166], [-9.331, -9.242, 14.162], [-7.328, -0.791, 14.208], [-7.326, -3.238, 14.217], [-5.264, -11.624, 14.213], [-9.274, -4.438, 14.221], [-7.285, -10.433, 14.201], [-3.272, -5.633, 14.206], [-5.233, -2.014, 14.247], [-5.294, -4.424, 15.651], [-1.283, -2.011, 15.644], [-9.31, -11.639, 15.633], [-5.292, -9.2, 15.574], [-9.307, -6.852, 15.58], [-10.663, -9.246, 16.15], [-6.645, -6.818, 16.147], [-2.631, -4.418, 16.177], [-6.638, -2.01, 16.167], [-6.651, -11.641, 16.166], [-3.968, -6.83, 16.662], [-7.994, -4.431, 16.696], [-3.977, -2.015, 16.698], [-3.987, -11.629, 16.683], [-7.986, -9.216, 16.643], [-10.01, -10.426, 18.152], [-5.987, -8.02, 18.15], [-1.98, -5.629, 18.18], [-6.001, -3.216, 18.188], [-1.986, -0.808, 18.165], [-10.016, -8.026, 18.154], [-5.988, -5.628, 18.178], [-1.978, -3.222, 18.174], [-6.002, -0.81, 18.176], [-6.001, -10.417, 18.157], [-4.006, -9.215, 18.159], [-7.999, -6.822, 18.162], [-3.984, -4.428, 18.196], [-8.011, -2.016, 18.192], [-8.014, -11.631, 18.151], [-3.996, -6.818, 19.674], [-7.997, -4.423, 19.68], [-3.999, -2.018, 19.656], [-4.006, -11.634, 19.646], [-8.027, -9.214, 19.624], [-9.392, -11.643, 20.168], [-5.352, -9.248, 20.211], [-9.348, -6.816, 20.172], [-5.319, -4.413, 20.184], [-1.32, -1.996, 20.203], [-10.734, -9.212, 20.714], [-6.66, -6.826, 20.75], [-2.646, -4.406, 20.751], [-6.693, -2.012, 20.733], [-6.715, -11.641, 20.661]]}, "structure_relaxed_in_r2scan": {"lattice_angstrom": [[-8.027, 0.0, 0.0], [-4.013, -12.04, 0.0], [-2.018, 0.679, 37.237]], "species": ["Fe", "Fe", "Fe", "Fe", "Fe", "Fe", "Fe", "Fe", "Fe", "Fe", "Fe", "Fe", "Fe", "Fe", "Fe", "Sc", "Sc", "Sc", "Sc", "Sc", "Ge", "Fe", "Ge", "Fe", "Ge", "Fe", "Fe", "Ge", "Ge", "Fe", "Ge", "Ge", "Ge", "Ge", "Ge", "Ge", "Ge", "Sc", "Sc", "Ge", "Ge", "Ge", "Ge", "Ge", "Ge", "Ge", "Ge", "Ge", "Ge", "Ge", "Ge", "Ge", "Ge", "Ge", "Ge", "Ge", "Ge", "Ge", "Ge", "Ge", "Ge", "Ge", "Ge", "Ge", "Ge", "Ge", "Ge", "Ge", "Ge", "Ge", "Ge", "Ge", "Ge", "Ge", "Ge", "Ge", "Ge", "Ge", "Ge", "Ge", "Ge", "Ge", "Ge", "Ge", "Ge", "Ge", "Ge", "Ge", "Ge", "Ge", "Ge", "Ge", "Ge", "Ge", "Ge", "Ge", "Ge", "Ge", "Ge", "Ge", "Ge", "Ge", "Ge", "Ge", "Ge", "Ge", "Ge", "Ge", "Ge", "Ge", "Ge", "Ge", "Ge", "Ge", "Ge", "Ge", "Ge", "Sc", "Sc", "Ge", "Ge", "Ge", "Ge", "Ge", "Ge", "Fe", "Ge", "Ge", "Fe", "Fe", "Ge", "Ge", "Ge", "Fe", "Fe", "Sc", "Sc", "Sc", "Sc", "Sc", "Fe", "Fe", "Fe", "Fe", "Fe", "Fe", "Fe", "Fe", "Fe", "Fe", "Fe", "Fe", "Fe", "Fe", "Fe", "Sc", "Sc", "Sc", "Sc", "Sc", "Fe", "Fe", "Fe", "Fe", "Fe", "Sc", "Sc", "Sc", "Sc", "Sc", "Fe", "Fe", "Fe", "Fe", "Fe", "Fe", "Fe", "Fe", "Fe", "Fe", "Fe", "Fe", "Fe", "Fe", "Fe", "Sc", "Sc", "Sc", "Sc", "Sc", "Fe", "Fe", "Fe", "Fe", "Fe", "Sc", "Sc", "Sc", "Sc", "Sc"], "cartesian_positions_angstrom": [[-4.804, -9.927, -14.586], [-6.813, -11.106, -14.591], [-8.795, -2.698, -14.576], [-8.788, -7.476, -14.583], [-4.755, -5.103, -14.556], [-6.766, -8.724, -14.591], [-2.788, -1.507, -14.58], [-4.822, -0.275, -14.564], [-6.729, -6.298, -14.573], [-10.806, -11.137, -14.532], [-6.777, -1.474, -14.502], [-2.736, -6.295, -14.538], [-2.742, -3.881, -14.578], [-6.737, -3.91, -14.514], [-10.806, -8.684, -14.512], [-0.883, -0.399, -12.895], [-8.919, -9.776, -12.829], [-4.762, -2.679, -12.821], [-8.632, -5.03, -12.814], [-4.624, -7.578, -12.679], [-3.566, -0.19, -12.463], [-6.183, -9.976, -12.513], [-7.398, -7.534, -12.497], [-5.914, -5.23, -12.372], [-3.679, -10.196, -12.438], [-9.945, -7.085, -12.36], [-2.081, -2.718, -12.459], [-7.496, -2.647, -12.397], [-3.372, -5.042, -12.391], [-6.163, -0.328, -12.207], [-10.645, -8.556, -10.693], [-9.308, -10.699, -10.282], [-6.872, -10.09, -10.206], [-2.961, -2.241, -10.269], [-6.628, -5.969, -10.088], [-5.458, -2.074, -10.03], [-9.238, -6.031, -10.053], [-8.308, -2.159, -9.862], [-4.229, -10.5, -9.768], [-2.162, -0.178, -8.802], [-6.102, -8.05, -8.728], [-6.044, -4.08, -8.582], [-2.046, -4.11, -8.631], [-10.004, -7.79, -8.397], [-5.971, -0.177, -8.477], [-4.098, -7.971, -7.158], [-8.063, -3.98, -7.128], [-0.122, 0.027, -7.149], [-4.029, -4.092, -7.133], [-7.957, -8.076, -7.089], [-3.956, -0.059, -7.049], [-8.027, -6.031, -5.698], [-8.033, -1.995, -5.689], [-4.033, -6.036, -5.656], [-4.009, -2.077, -5.686], [-8.011, -10.06, -5.662], [-4.017, -9.983, -5.7], [-6.02, -10.033, -4.257], [-6.02, -6.02, -4.257], [-10.033, -10.033, -4.257], [-2.007, -6.02, -4.257], [-2.007, -2.007, -4.257], [-6.02, -2.007, -4.257], [-6.02, -8.027, -2.838], [-6.02, -4.013, -2.838], [-10.033, -8.027, -2.838], [-2.007, -4.013, -2.838], [-2.007, 0.0, -2.838], [-6.02, 0.0, -2.838], [-4.013, -12.04, -1.419], [-4.013, -8.027, -1.419], [-8.027, -12.04, -1.419], [-8.027, -8.027, -1.419], [-8.027, -4.013, -1.419], [-4.013, -4.013, -1.419], [-4.013, -10.033, 0.0], [-4.013, -6.02, 0.0], [-8.027, -10.033, 0.0], [-8.027, -6.02, 0.0], [-8.027, -2.007, 0.0], [-4.013, -2.007, 0.0], [-6.02, -2.007, 1.419], [-10.033, -10.033, 1.419], [-2.007, -2.007, 1.419], [-6.02, -10.033, 1.419], [-6.02, -6.02, 1.419], [-2.007, -6.02, 1.419], [-6.02, 0.0, 2.838], [-10.033, -8.027, 2.838], [-2.007, 0.0, 2.838], [-6.02, -8.027, 2.838], [-6.02, -4.013, 2.838], [-2.007, -4.013, 2.838], [-4.013, -4.013, 4.257], [-8.027, -12.04, 4.257], [-8.027, -4.013, 4.257], [-4.013, -12.04, 4.257], [-4.013, -8.027, 4.257], [-8.027, -8.027, 4.257], [-3.999, -2.007, 5.638], [-8.02, -10.038, 5.709], [-8.02, -2.006, 5.629], [-3.998, -10.043, 5.697], [-4.009, -6.016, 5.71], [-8.013, -6.011, 5.698], [-1.988, -2.006, 7.013], [-6.009, -2.006, 7.016], [-6.004, -10.055, 7.16], [-1.994, -5.999, 7.162], [-6.006, -6.0, 7.18], [-10.017, -10.054, 7.179], [-2.011, -0.102, 8.55], [-2.016, -3.911, 8.55], [-5.965, -0.156, 8.609], [-5.972, -3.858, 8.609], [-9.912, -7.994, 8.664], [-5.899, -8.059, 8.665], [-7.814, -5.8, 9.567], [-3.803, -10.257, 9.559], [-3.946, -0.679, 10.031], [-3.951, -3.337, 10.031], [-8.082, -3.238, 10.08], [-8.074, -0.778, 10.08], [-3.862, -7.567, 10.148], [-7.879, -8.491, 10.146], [-4.097, -2.009, 12.168], [-6.738, -6.703, 12.108], [-10.746, -9.356, 12.104], [-4.099, -11.625, 12.188], [-8.116, -4.432, 12.188], [-6.66, -11.569, 12.188], [-2.649, -4.486, 12.187], [-6.683, -2.009, 12.299], [-4.123, -6.68, 12.282], [-8.134, -9.374, 12.281], [-5.43, -9.158, 12.572], [-9.448, -6.898, 12.569], [-1.401, -2.007, 12.649], [-9.412, -11.682, 12.589], [-5.402, -4.375, 12.592], [-3.435, -8.022, 14.304], [-7.448, -8.034, 14.303], [-3.409, -0.817, 14.308], [-3.41, -3.199, 14.309], [-11.467, -10.446, 14.318], [-7.456, -5.611, 14.32], [-5.432, -6.809, 14.336], [-9.444, -9.246, 14.337], [-7.435, -0.789, 14.346], [-7.435, -3.229, 14.346], [-5.405, -11.639, 14.367], [-9.42, -4.418, 14.367], [-7.433, -10.432, 14.341], [-3.421, -5.624, 14.339], [-5.39, -2.009, 14.383], [-5.425, -4.417, 15.849], [-1.409, -2.008, 15.856], [-9.439, -11.642, 15.846], [-5.43, -9.225, 15.84], [-9.445, -6.831, 15.838], [-10.79, -9.234, 16.404], [-6.776, -6.823, 16.405], [-2.755, -4.416, 16.415], [-6.767, -2.008, 16.426], [-6.771, -11.639, 16.417], [-4.103, -6.825, 16.951], [-8.115, -4.42, 16.961], [-4.097, -2.009, 16.964], [-4.105, -11.636, 16.96], [-8.117, -9.23, 16.949], [-10.129, -10.435, 18.504], [-6.11, -8.029, 18.507], [-2.094, -5.621, 18.504], [-6.109, -3.214, 18.513], [-2.098, -0.807, 18.512], [-10.127, -8.027, 18.502], [-6.106, -5.622, 18.507], [-2.094, -3.213, 18.512], [-6.113, -0.804, 18.508], [-6.111, -10.434, 18.508], [-4.106, -9.228, 18.509], [-8.114, -6.825, 18.505], [-4.1, -4.418, 18.507], [-8.116, -2.01, 18.518], [-8.122, -11.64, 18.502], [-4.101, -6.821, 20.062], [-8.104, -4.42, 20.061], [-4.108, -2.014, 20.054], [-4.109, -11.641, 20.062], [-8.126, -9.231, 20.048], [-9.475, -11.64, 20.594], [-5.453, -9.236, 20.607], [-9.452, -6.825, 20.589], [-5.437, -4.42, 20.604], [-1.43, -2.009, 20.617], [-10.826, -9.22, 21.18], [-6.774, -6.829, 21.189], [-2.756, -4.413, 21.169], [-6.799, -2.011, 21.182], [-6.801, -11.648, 21.158]]}}, {"contact_face": "(110)", "contact_strains_percent": [-1.2, -6.9], "area_angstrom2": 96.6, "formula": "Fe63Ge96Sc39", "electron_barrier_eV": 0.39, "hole_barrier_eV": 0.26, "interface_energy_J_per_m2": 0.1, "rough_electron_barriers_at_the_semiconductors_upper_and_lower_faces_from_the_field_in_its_middle_eV": [0.46, 0.32], "depth_of_the_deepest_atom_whose_bonding_differs_from_the_bulks_angstrom": 4.3, "k_mesh": [4, 2, 1], "largest_force_eV_per_angstrom": 0.083, "relaxation_settled": true, "thickest_mixed_layer_angstrom": 2.6, "contact_atoms": 102, "contact_atoms_over_3.6_angstrom_from_the_semiconductors": 59, "structure_from_the_learned_potential": {"lattice_angstrom": [[8.027, 0.0, 0.0], [0.0, 12.04, 0.0], [-1.497, 3.622, 36.395]], "species": ["Fe", "Sc", "Fe", "Sc", "Sc", "Sc", "Fe", "Fe", "Fe", "Fe", "Sc", "Sc", "Fe", "Fe", "Fe", "Fe", "Fe", "Fe", "Fe", "Sc", "Sc", "Ge", "Sc", "Ge", "Fe", "Fe", "Sc", "Ge", "Sc", "Ge", "Ge", "Ge", "Sc", "Ge", "Sc", "Ge", "Ge", "Ge", "Ge", "Ge", "Ge", "Ge", "Ge", "Ge", "Ge", "Ge", "Ge", "Ge", "Ge", "Ge", "Ge", "Ge", "Ge", "Ge", "Ge", "Ge", "Ge", "Ge", "Ge", "Ge", "Ge", "Ge", "Ge", "Ge", "Ge", "Ge", "Ge", "Ge", "Ge", "Ge", "Ge", "Ge", "Ge", "Ge", "Ge", "Ge", "Ge", "Ge", "Ge", "Ge", "Ge", "Ge", "Ge", "Ge", "Ge", "Ge", "Ge", "Ge", "Ge", "Ge", "Ge", "Ge", "Ge", "Ge", "Ge", "Ge", "Ge", "Ge", "Ge", "Ge", "Ge", "Ge", "Ge", "Ge", "Ge", "Ge", "Ge", "Ge", "Ge", "Ge", "Ge", "Ge", "Ge", "Ge", "Ge", "Ge", "Ge", "Sc", "Sc", "Ge", "Ge", "Ge", "Ge", "Ge", "Ge", "Ge", "Fe", "Fe", "Sc", "Sc", "Sc", "Sc", "Sc", "Sc", "Fe", "Fe", "Fe", "Fe", "Fe", "Fe", "Fe", "Fe", "Fe", "Fe", "Fe", "Fe", "Fe", "Fe", "Fe", "Fe", "Sc", "Sc", "Sc", "Sc", "Sc", "Sc", "Fe", "Fe", "Fe", "Fe", "Fe", "Fe", "Fe", "Fe", "Fe", "Sc", "Sc", "Sc", "Sc", "Sc", "Sc", "Fe", "Fe", "Fe", "Fe", "Fe", "Fe", "Fe", "Fe", "Fe", "Fe", "Fe", "Fe", "Sc", "Sc", "Sc", "Sc", "Sc", "Sc", "Fe", "Fe", "Fe", "Fe", "Fe", "Fe", "Fe", "Fe", "Fe"], "cartesian_positions_angstrom": [[7.611, 8.036, -13.85], [7.61, 3.518, -13.78], [4.83, 0.06, -13.814], [2.215, 8.541, -13.706], [4.917, 4.642, -13.658], [2.164, 11.609, -13.686], [6.156, 10.124, -13.757], [2.305, 4.051, -13.618], [0.916, 6.054, -13.643], [3.653, 2.088, -13.652], [7.424, 0.486, -13.564], [5.013, 7.707, -13.479], [1.686, 2.06, -12.516], [7.001, 5.89, -12.536], [0.051, 10.009, -12.507], [5.662, 2.174, -12.439], [4.178, 10.141, -12.45], [2.818, 6.093, -12.361], [7.815, 2.058, -11.483], [0.835, 4.416, -11.306], [3.956, 0.466, -11.357], [2.106, 10.0, -11.397], [0.348, 7.77, -11.319], [6.108, 9.846, -11.295], [6.339, 4.21, -11.122], [3.392, 7.904, -11.105], [3.811, 3.623, -11.115], [5.156, 6.279, -11.104], [8.059, 11.83, -10.442], [1.811, 1.948, -10.074], [5.963, 1.919, -10.013], [2.232, 6.148, -9.908], [3.986, 9.965, -9.322], [5.794, 7.993, -9.16], [7.686, 6.088, -8.813], [5.96, 4.027, -8.696], [1.984, 8.229, -8.603], [2.105, 11.955, -8.576], [5.911, 11.885, -8.585], [1.997, 3.98, -8.539], [7.871, 8.145, -7.162], [8.02, 11.998, -7.188], [4.068, 7.992, -7.192], [4.032, 4.043, -7.155], [7.971, 3.944, -7.083], [4.02, 0.056, -7.008], [4.015, 2.085, -5.661], [4.02, 6.031, -5.702], [4.023, 10.0, -5.69], [-0.004, 1.943, -5.696], [-0.001, 6.052, -5.694], [-0.006, 10.057, -5.674], [6.02, 10.033, -4.257], [6.02, 2.007, -4.257], [6.02, 6.02, -4.257], [2.007, 10.033, -4.257], [2.007, 2.007, -4.257], [2.007, 6.02, -4.257], [6.02, 12.04, -2.838], [6.02, 4.013, -2.838], [6.02, 8.027, -2.838], [2.007, 12.04, -2.838], [2.007, 4.013, -2.838], [2.007, 8.027, -2.838], [0.0, 8.027, -1.419], [0.0, 0.0, -1.419], [0.0, 4.013, -1.419], [4.013, 8.027, -1.419], [4.013, 0.0, -1.419], [4.013, 4.013, -1.419], [0.0, 10.033, 0.0], [0.0, 2.007, 0.0], [0.0, 6.02, 0.0], [4.013, 10.033, 0.0], [4.013, 2.007, 0.0], [4.013, 6.02, 0.0], [2.007, 6.02, 1.419], [2.007, 10.033, 1.419], [2.007, 2.007, 1.419], [6.02, 6.02, 1.419], [6.02, 10.033, 1.419], [6.02, 2.007, 1.419], [2.007, 8.027, 2.838], [2.007, 12.04, 2.838], [2.007, 4.013, 2.838], [6.02, 8.027, 2.838], [6.02, 12.04, 2.838], [6.02, 4.013, 2.838], [4.013, 4.013, 4.257], [4.013, 8.027, 4.257], [4.013, 0.0, 4.257], [8.027, 4.013, 4.257], [8.027, 8.027, 4.257], [8.027, 0.0, 4.257], [4.103, 6.03, 5.686], [4.031, 10.032, 5.692], [3.954, 2.006, 5.656], [8.034, 6.014, 5.698], [7.955, 10.029, 5.686], [8.0, 2.01, 5.692], [1.984, 1.872, 7.13], [1.971, 10.081, 7.032], [2.077, 6.055, 7.053], [5.944, 2.047, 7.062], [6.072, 6.052, 7.213], [5.992, 10.114, 7.208], [2.143, 3.984, 8.413], [2.138, 8.12, 8.471], [5.98, 3.976, 8.59], [1.786, 11.923, 8.664], [5.886, 0.175, 8.578], [6.18, 8.078, 8.658], [0.079, 3.876, 9.837], [3.852, 11.805, 10.033], [4.2, 8.032, 10.111], [4.018, 3.766, 10.159], [0.22, 8.248, 10.154], [2.052, 6.073, 10.266], [7.366, 11.078, 10.412], [0.621, 1.509, 10.439], [2.95, 1.619, 11.594], [1.431, 9.909, 11.704], [4.308, 5.868, 11.68], [5.376, 9.752, 11.717], [7.949, 5.54, 11.77], [6.594, 1.533, 11.859], [0.748, 7.669, 12.467], [3.468, 3.732, 12.532], [0.931, 3.196, 12.851], [3.274, 8.202, 12.862], [5.97, 4.107, 12.962], [3.534, 11.298, 12.954], [6.262, 7.282, 12.954], [0.699, 0.189, 13.09], [2.123, 5.694, 13.05], [6.134, 11.656, 13.136], [7.461, 9.751, 13.135], [4.721, 1.696, 13.28], [2.766, 1.67, 14.184], [4.061, 5.765, 14.161], [1.358, 9.716, 14.196], [0.13, 5.61, 14.189], [5.394, 9.669, 14.226], [6.749, 1.677, 14.324], [7.457, 3.686, 15.344], [4.751, 7.682, 15.336], [3.381, 9.707, 15.389], [0.771, 1.712, 15.414], [6.1, 5.702, 15.392], [2.082, 11.694, 15.406], [2.102, 4.199, 15.37], [2.066, 7.211, 15.36], [4.753, 3.212, 15.439], [7.429, 8.191, 15.418], [7.427, 11.196, 15.496], [4.721, 0.162, 15.514], [2.728, 1.701, 16.62], [5.4, 9.694, 16.621], [0.075, 5.707, 16.581], [6.739, 1.666, 16.656], [1.389, 9.683, 16.621], [4.071, 5.697, 16.576], [4.728, 1.69, 17.862], [7.415, 9.692, 17.857], [2.074, 5.708, 17.823], [6.082, 4.214, 17.837], [0.731, 0.198, 17.851], [3.39, 8.206, 17.821], [0.733, 3.201, 17.816], [3.392, 11.182, 17.872], [6.089, 7.186, 17.828], [3.404, 3.698, 17.832], [6.075, 11.696, 17.871], [0.733, 7.682, 17.845], [6.74, 1.684, 19.058], [1.391, 9.699, 19.061], [4.065, 5.713, 19.041], [2.707, 1.682, 19.056], [5.408, 9.674, 19.056], [0.055, 5.707, 19.054], [0.706, 1.696, 20.264], [3.392, 9.722, 20.329], [6.078, 5.673, 20.271], [2.029, 4.224, 20.255], [4.7, 0.187, 20.276], [7.431, 8.216, 20.288], [4.73, 3.182, 20.255], [7.437, 11.183, 20.255], [2.082, 7.206, 20.304], [7.396, 3.692, 20.286], [2.067, 11.688, 20.3], [4.745, 7.685, 20.234], [2.658, 1.687, 21.488], [5.37, 9.727, 21.472], [0.047, 5.662, 21.511], [6.714, 1.645, 21.488], [1.452, 9.721, 21.555], [4.082, 5.699, 21.509]]}, "structure_relaxed_in_r2scan": {"lattice_angstrom": [[8.027, 0.0, 0.0], [0.0, 12.04, 0.0], [-1.523, 3.648, 37.251]], "species": ["Fe", "Sc", "Fe", "Sc", "Sc", "Sc", "Fe", "Fe", "Fe", "Fe", "Sc", "Sc", "Fe", "Fe", "Fe", "Fe", "Fe", "Fe", "Fe", "Sc", "Sc", "Ge", "Sc", "Ge", "Fe", "Fe", "Sc", "Ge", "Sc", "Ge", "Ge", "Ge", "Sc", "Ge", "Sc", "Ge", "Ge", "Ge", "Ge", "Ge", "Ge", "Ge", "Ge", "Ge", "Ge", "Ge", "Ge", "Ge", "Ge", "Ge", "Ge", "Ge", "Ge", "Ge", "Ge", "Ge", "Ge", "Ge", "Ge", "Ge", "Ge", "Ge", "Ge", "Ge", "Ge", "Ge", "Ge", "Ge", "Ge", "Ge", "Ge", "Ge", "Ge", "Ge", "Ge", "Ge", "Ge", "Ge", "Ge", "Ge", "Ge", "Ge", "Ge", "Ge", "Ge", "Ge", "Ge", "Ge", "Ge", "Ge", "Ge", "Ge", "Ge", "Ge", "Ge", "Ge", "Ge", "Ge", "Ge", "Ge", "Ge", "Ge", "Ge", "Ge", "Ge", "Ge", "Ge", "Ge", "Ge", "Ge", "Ge", "Ge", "Ge", "Ge", "Ge", "Ge", "Ge", "Sc", "Sc", "Ge", "Ge", "Ge", "Ge", "Ge", "Ge", "Ge", "Fe", "Fe", "Sc", "Sc", "Sc", "Sc", "Sc", "Sc", "Fe", "Fe", "Fe", "Fe", "Fe", "Fe", "Fe", "Fe", "Fe", "Fe", "Fe", "Fe", "Fe", "Fe", "Fe", "Fe", "Sc", "Sc", "Sc", "Sc", "Sc", "Sc", "Fe", "Fe", "Fe", "Fe", "Fe", "Fe", "Fe", "Fe", "Fe", "Sc", "Sc", "Sc", "Sc", "Sc", "Sc", "Fe", "Fe", "Fe", "Fe", "Fe", "Fe", "Fe", "Fe", "Fe", "Fe", "Fe", "Fe", "Sc", "Sc", "Sc", "Sc", "Sc", "Sc", "Fe", "Fe", "Fe", "Fe", "Fe", "Fe", "Fe", "Fe", "Fe"], "cartesian_positions_angstrom": [[7.652, 8.027, -13.966], [7.694, 3.495, -13.894], [4.938, 0.01, -13.934], [2.248, 8.526, -13.91], [4.99, 4.552, -13.856], [2.284, 11.581, -13.939], [6.253, 10.05, -13.997], [2.352, 4.036, -13.84], [0.985, 6.029, -13.895], [3.691, 2.025, -13.859], [7.567, 0.488, -13.785], [5.021, 7.618, -13.8], [1.739, 2.027, -12.587], [7.065, 6.013, -12.681], [0.187, 10.046, -12.8], [5.68, 2.04, -12.587], [4.2, 10.043, -12.727], [2.888, 6.076, -12.509], [7.744, 2.079, -11.426], [0.938, 4.454, -11.368], [3.903, 0.358, -11.323], [2.185, 10.1, -11.482], [0.564, 7.827, -11.321], [6.151, 9.918, -11.493], [6.438, 4.092, -11.168], [3.605, 8.069, -11.21], [3.791, 3.518, -11.144], [5.054, 6.033, -11.398], [8.081, 11.7, -10.372], [1.765, 1.914, -10.095], [5.854, 1.836, -10.001], [2.363, 6.183, -9.961], [3.998, 9.886, -9.198], [5.895, 7.89, -9.886], [7.722, 6.094, -8.887], [5.979, 3.982, -8.711], [2.011, 8.12, -8.47], [2.095, 11.937, -8.525], [5.921, 11.842, -8.532], [1.967, 3.985, -8.594], [7.782, 8.083, -7.162], [8.021, 11.995, -7.136], [4.32, 8.008, -7.222], [4.026, 4.052, -7.187], [7.957, 3.944, -7.073], [4.019, 0.046, -6.964], [4.012, 2.11, -5.665], [4.024, 6.058, -5.721], [4.012, 9.965, -5.678], [0.003, 1.949, -5.678], [-0.005, 6.051, -5.681], [-0.003, 10.007, -5.677], [6.02, 10.033, -4.257], [6.02, 2.007, -4.257], [6.02, 6.02, -4.257], [2.007, 10.033, -4.257], [2.007, 2.007, -4.257], [2.007, 6.02, -4.257], [6.02, 12.04, -2.838], [6.02, 4.013, -2.838], [6.02, 8.027, -2.838], [2.007, 12.04, -2.838], [2.007, 4.013, -2.838], [2.007, 8.027, -2.838], [0.0, 8.027, -1.419], [0.0, 0.0, -1.419], [0.0, 4.013, -1.419], [4.013, 8.027, -1.419], [4.013, 0.0, -1.419], [4.013, 4.013, -1.419], [0.0, 10.033, 0.0], [0.0, 2.007, 0.0], [0.0, 6.02, 0.0], [4.013, 10.033, 0.0], [4.013, 2.007, 0.0], [4.013, 6.02, 0.0], [2.007, 6.02, 1.419], [2.007, 10.033, 1.419], [2.007, 2.007, 1.419], [6.02, 6.02, 1.419], [6.02, 10.033, 1.419], [6.02, 2.007, 1.419], [2.007, 8.027, 2.838], [2.007, 12.04, 2.838], [2.007, 4.013, 2.838], [6.02, 8.027, 2.838], [6.02, 12.04, 2.838], [6.02, 4.013, 2.838], [4.013, 4.013, 4.257], [4.013, 8.027, 4.257], [4.013, 0.0, 4.257], [8.027, 4.013, 4.257], [8.027, 8.027, 4.257], [8.027, 0.0, 4.257], [4.099, 6.038, 5.696], [4.034, 10.02, 5.672], [3.978, 2.011, 5.658], [8.039, 6.01, 5.706], [7.951, 10.029, 5.684], [8.023, 2.017, 5.695], [2.011, 1.882, 7.134], [1.981, 10.099, 7.013], [2.075, 6.091, 7.075], [5.966, 2.038, 7.062], [6.076, 6.051, 7.216], [5.979, 10.122, 7.193], [2.191, 4.001, 8.434], [2.082, 8.174, 8.508], [5.996, 3.968, 8.593], [1.785, 11.93, 8.65], [5.89, 0.164, 8.564], [6.157, 8.093, 8.653], [0.104, 3.906, 9.847], [3.868, 11.813, 10.077], [4.212, 8.027, 10.159], [4.061, 3.741, 10.238], [0.124, 8.27, 10.321], [2.057, 6.129, 10.215], [7.429, 11.146, 10.397], [0.69, 1.57, 10.451], [2.914, 1.68, 11.637], [1.531, 9.882, 11.739], [4.246, 5.755, 11.743], [5.377, 9.785, 11.72], [8.022, 5.55, 11.823], [6.7, 1.583, 11.866], [0.787, 7.668, 12.825], [3.462, 3.667, 12.965], [0.846, 3.182, 13.007], [3.386, 8.165, 12.93], [6.058, 4.089, 13.037], [3.529, 11.298, 13.01], [6.212, 7.231, 13.01], [0.744, 0.149, 13.11], [2.124, 5.663, 13.034], [6.157, 11.681, 13.156], [7.454, 9.688, 13.014], [4.795, 1.67, 13.206], [2.762, 1.662, 14.312], [4.139, 5.692, 14.295], [1.45, 9.686, 14.293], [0.109, 5.648, 14.322], [5.418, 9.656, 14.298], [6.829, 1.661, 14.417], [7.477, 3.674, 15.606], [4.788, 7.679, 15.568], [3.438, 9.689, 15.582], [0.795, 1.67, 15.622], [6.133, 5.68, 15.575], [2.112, 11.694, 15.591], [2.109, 4.186, 15.592], [2.13, 7.184, 15.563], [4.798, 3.166, 15.632], [7.459, 8.185, 15.579], [7.466, 11.174, 15.631], [4.768, 0.157, 15.637], [2.778, 1.661, 16.915], [5.445, 9.673, 16.897], [0.115, 5.684, 16.886], [6.802, 1.669, 16.927], [1.446, 9.682, 16.891], [4.132, 5.682, 16.888], [4.786, 1.661, 18.194], [7.466, 9.684, 18.184], [2.122, 5.682, 18.18], [6.122, 4.181, 18.194], [0.758, 0.156, 18.19], [3.438, 8.179, 18.18], [0.798, 3.176, 18.189], [3.46, 11.182, 18.194], [6.15, 7.183, 18.184], [3.458, 3.676, 18.185], [6.119, 11.687, 18.191], [0.786, 7.683, 18.182], [6.79, 1.67, 19.469], [1.453, 9.682, 19.486], [4.13, 5.683, 19.478], [2.776, 1.658, 19.473], [5.458, 9.678, 19.478], [0.122, 5.685, 19.486], [0.757, 1.657, 20.742], [3.458, 9.69, 20.782], [6.144, 5.677, 20.792], [2.099, 4.181, 20.764], [4.762, 0.154, 20.77], [7.472, 8.179, 20.776], [4.798, 3.174, 20.772], [7.474, 11.185, 20.756], [2.153, 7.188, 20.792], [7.466, 3.676, 20.774], [2.102, 11.689, 20.775], [4.804, 7.679, 20.772], [2.732, 1.652, 22.019], [5.465, 9.676, 22.045], [0.13, 5.677, 22.092], [6.789, 1.677, 22.023], [1.481, 9.693, 22.096], [4.135, 5.679, 22.067]]}}], "notes_on_the_results": {"notes": ["at electron barriers under 0.28 eV the Fermi level is inside r²SCAN's own conduction band, whose electrons may hold the barrier up", "in all of its cells the two crystals have mixed, so the interface isn't abrupt: the barrier there is that of the mixed layer found, and not of the contact's own crystal and face, and the interface energy includes the heat of that reaction, as far as this thin cell and short search let it go", "the search could add or remove atoms at the chemical potentials given, as if from a reservoir, and the interface energy includes what that gained; had the two crystals been their only source, with pure elements left over, the same cells would give 0.20 J/m², or less if those elements reacted in turn", "the learned potential has no spin; in r²SCAN the moments were started parallel, and some may have turned over; no other start was tried, though another order may lie lower, and the real crystal may be antiferromagnetic or nonmagnetic"]}, "run_times": ["structure search with the learned potential PET-MAD, 2 runs (198 to 200 atoms): 870 to 1,446 s each on 16 vCPUs (AMD EPYC, Intel Xeon).", "r²SCAN relaxation in our DFT code, 2 runs (198 to 200 atoms): 1,854 to 1,944 s each on 60 vCPUs (AMD EPYC).", "r²SCAN single point in our DFT code (200 atoms): 3,434 s on 60 vCPUs (AMD EPYC).", "r²SCAN single point in our DFT code (198 atoms): 372 s on 60 vCPUs (AMD EPYC).", "r²SCAN relaxation of the bulk contact, strained and unstrained, in our DFT code, 2 runs (6 atoms): 443 to 477 s each on 4 vCPUs (Intel Xeon)."]}